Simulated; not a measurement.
{"formula": "Ba5Si2As", "space_group": "I4/mcm", "property": "magnetic moments under pressure", "method": {"name": "r²SCAN, from cells of slightly less and more volume with the shape and atoms relaxed, at 0 K", "program": "dft", "known_error": "In our tests of r²SCAN on three strongly magnetic metals, the net moment's fall with pressure was within 12% of the measured one in two of them, but three times too small in YFe₂, and in 29 crystals whose d ln m/d ln V was 1 or more, another meta-GGA found no magnetic order in half, and typically differed by a factor of two in the rest."}, "notes": ["The remaining notes are on the crystal's structure and ground state.", "r²SCAN can give a metal moments that are too large, or that the real one lacks, and can choose the wrong order."], "caution": "The crystal's structure or ground state is in some doubt; see the notes after the results.", "values": {"log_moment_slope_with_log_volume": -0.15, "hydrostatic_bulk_modulus_GPa": 28.6}, "structure": {"cell": {"a": 8.606, "c": 15.913}, "sites": [["Ba", "4c", 0, 0, 0], ["Ba", "16l", 0.1778, 0.6778, 0.1443], ["Si", "8h", 0.3977, 0.8977, 0], ["As", "4a", 0, 0, 0.25]], "relaxed_in": "r²SCAN", "starting_structure": "a calculated one from the Alexandria database"}, "ground_state": {"method": "r²SCAN", "program": "dft", "energy_above_hull_meV_per_atom": 22, "magnetic_order": "ferromagnetic", "kind_of_order_is_decided_in_this_method": false}, "notes_on_the_results": {"notes": ["With 2% less and more volume (steps of 0.02 in ln V), and the shape and atoms relaxed, in the same magnetic order, the pressure changes by +0.60 and −0.55 GPa, which is a bulk modulus of 28.6 GPa. Each 1% of volume changes a by 0.26% and c by 0.49%.", "The integral of the spin density's size, which is 0.13 μB per atom, changes by +0.31% when squeezed and by −0.30% when stretched, so d ln m/d ln V is −0.15. The net moment doesn't change.", "The remaining notes are on the crystal's structure and ground state.", "The magnetic order is undecided, since a rougher run with opposed spins, which are slight within the atomic spheres, ended near or below parallel spins and wasn't followed up."]}, "run_times": {"this_property": ["r²SCAN relaxation in a fixed cell, 5 runs (16 atoms, 75 k-points, spin-polarised): from 13 s (1 step) to 35 s (4 steps) on 16 vCPUs (AMD EPYC), summing to 99 s."]}}